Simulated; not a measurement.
{"fragment": "TiF4", "formula": "TiF4", "face": "C54-TiSi₂(131)", "about": "Part of a network of reactions for the thermal atomic layer deposition of TiSi2 on itself. The slab was cut from the crystal at rev-vdW-DF2's lattice (a = 4.805, b = 8.267, c = 8.541 Å), and is 7.5 Å thick, with its lowest 50% of atoms held and Si and Ti outermost. In rev-vdW-DF2 its surface energy is 10% above that of the lowest face that was tried, (111), at chemical potentials midway between those of the film's equilibria with its two neighbouring solids. In rev-vdW-DF2's tests of this slab with Cl, CO and an adatom, a finer k-mesh than the energies' moved an energy of adsorption by up to 0.01 eV (0.8%), a wider cell (where the site was the same) by 0.008 eV (0.5%), and more held layers by 0.01 eV (0.7%), where the percentages are of those energies' mean size. By rev-vdW-DF2's static energies this ending would take up more Si even at the film's Si-poor limit, so a lone fragment here binds to a face that would probably be partly covered. The film is taken to be this form of the crystal, though it may grow in another, or be amorphous.", "method": "Plane-wave PAW DFT. rev-vdW-DF2 made the structures and vibrations, from starts that learned potentials proposed, and r²SCAN+rVV10, optB88-vdW and RPBE are single points on those structures. optB88-vdW is close kin to rev-vdW-DF2, so their agreement shows little, and RPBE has no dispersion, so it binds large fragments too weakly. A star marks what is adsorbed. Each fragment is alone in its cell on a clean face, where a film that grows is crowded and rough. Energies are electronic, with no zero-point energy unless they say so. The slab is Ti24Si48, with its lowest 36 atoms held, in a cell of 1.11 nm² by 25 Å, with a dipole correction. Its k-mesh is 2×2 shifted for structures and 3×3 shifted for energies, which are extrapolated from a Gaussian smearing of 0.2 eV. Each energy had a search for lower electronic states. rev-vdW-DF2's also tested for a magnet, and the other methods have spin only where it found one. Free molecules and solids were relaxed in rev-vdW-DF2 too, in cells and meshes of their own, and each method has one cutoff for them and the slab. Atoms count as bonded within 1.22 times the sum of their covalent radii plus 0.1 Å, and hollows of different stacking aren't told apart. Wavenumbers are with the slab held still, so by the reduced mass the stretch of a bond to one of its atoms is too low, by up to about half where that atom is much the lighter.", "search": "The learned potential PET-MAD relaxed 112 starts, which were made by bringing the free molecule down onto the face, and as that could put its centre on the slab, 72 more that were docked. It then tried 96 changes to the lowest. Another learned potential relaxed 144 more starts. DFT relaxed 4 of the proposed structures.", "known_errors": ["Against 9 binding energies of H, O and small molecules on Ru, Rh and Ir, derived from measurements, the mean absolute error was 0.33 eV (29% of the mean size) in rev-vdW-DF2, 0.49 (43%) in r²SCAN+rVV10, 0.33 (29%) in optB88-vdW and 0.29 (25%) in RPBE. In rev-vdW-DF2, all of them were too strong. RPBE's error is mostly that of NH₃ and two alkanes, which it binds too weakly or not at all. In rev-vdW-DF2, 7 differences between them of over 0.2 eV (0.61 on average) were 25% off, and 100% had the right sign. So rev-vdW-DF2 missed our pass mark (0.2 eV and 25%, with differences under 50% off and 85% right in sign). Trends between faces are barely tested. No measured case had a halogen, a precursor or a large ligand, or was on Mo or a compound.", "In all 26 whole reactions that were checked against tabulated enthalpies (of metal halides, carbonyls and RuO₄), all four methods put the way from the gaseous precursor to the film too far uphill, by a mean 1.6 to 1.9 eV a molecule (47% to 57% of the mean size). Their spread doesn't show this error, and how it's shared among the steps is unknown.", "A random 75 early fragments were searched again, about three times as hard and from another seed. In rev-vdW-DF2 that found a state over 0.1 eV lower (3% of a mean formation energy) in 6 of them, by at most 0.8 eV. The larger ones among them had had about 50 to 65 starts on PET-MAD, where later ones have 112."], "adsorption_energy_eV": {"reaction": "TiF4(g) → TiF4*", "rev-vdW-DF2": -2.57, "r²SCAN+rVV10": -2.91, "optB88-vdW": -2.68, "RPBE": -1.59, "range": "1.32 eV, 54% of their mean size (0.34 eV without RPBE)", "signs": "agree"}, "formation_energy_eV": {"reaction": "Ti(solid) + 4 HF(g) → TiF4* + 2 H2(g)", "rev-vdW-DF2": -8.27, "r²SCAN+rVV10": -8.85, "optB88-vdW": -8.66, "RPBE": -7.28, "range": "1.57 eV, 19% of their mean size (0.58 eV without RPBE)", "signs": "agree"}, "desorption": {"about": "Whole, by detailed balance with an ideal gas, assuming that every collision sticks with no barrier, on 15 sites a nm². It may react sooner. The adsorbate's atoms vibrate harmonically on a rigid slab, with imaginary modes and those under 50 cm⁻¹ raised to that, which understates the entropy of what is loosely bound.", "°C": [200, 300, 400], "rev-vdW-DF2_zero_point_change_on_adsorbing_eV": 0.01, "free_energy_of_adsorption_at_10_Pa_eV": {"rev-vdW-DF2": [-1.3, -1.05, -0.8], "r²SCAN+rVV10": [-1.65, -1.4, -1.15], "optB88-vdW": [-1.42, -1.17, -0.92], "RPBE": [-0.33, -0.08, 0.17]}, "log10_rate_constant_per_s": {"rev-vdW-DF2": [-10.0, -5.4, -2.2], "r²SCAN+rVV10": [-13.7, -8.5, -4.8], "optB88-vdW": [-11.2, -6.4, -3.1], "RPBE": [0.4, 3.1, 5.1], "range": [14.1, 11.6, 9.9], "range_without_RPBE": [3.7, 3.1, 2.6]}}, "in_rev-vdW-DF2": {"bonded": "Ti to 2 Si and 2 Ti; F to 1 Ti (×2)", "bonds_to_the_slab_Å": {"Ti1–Si(s)": [2.66, 3.12], "Ti1–Ti(s)": [3.03, 3.05], "F4–Ti(s)": [1.93], "F5–Ti(s)": [1.92]}, "own_bonds_Å": {"Ti1–F2": 1.78, "Ti1–F3": 1.78, "Ti1–F4": 2.03, "Ti1–F5": 2.04}, "bader_charge_e": -0.65, "bader_charges_e": {"Ti1": 2.0, "F2": -0.62, "F3": -0.61, "F4": -0.71, "F5": -0.71}, "work_function_eV": {"clean": 4.38, "with_it": 5.37}, "d_band_centre_of_the_bonded_atoms_when_clean_eV": 0.95, "largest_move_of_a_slab_atom_Å": 0.16, "wavenumbers_cm-1": "48 85 94 103 122 185 193 225 241 327 351 451 457 644 698", "poses_and_their_eV_above_it_on_the_structures_mesh": [["Ti to 2 Si and 2 Ti; F to 1 Ti (×2)", 0.0], ["Ti to 2 Si and 3 Ti; F to 1 Ti (×3)", 0.13]], "structure_Å": "Ti1 0.00 0.00 1.88; F2 -1.02 1.11 2.84; F3 1.02 -1.18 2.74; F4 -1.41 -1.46 1.94; F5 1.67 1.18 1.95; Si(s) 0.58 -0.69 -0.63; Si(s) -0.56 2.37 -0.07; Ti(s) 2.05 1.32 0.08; Ti(s) -1.59 -1.87 0.07"}, "doubts": ["Some of these results are doubtful; see the notes after them."], "notes_on_the_results": {"doubts": ["In DFT 1 of its 4 starts didn't stay whole, and the lowest of those became TiF3* + F*, so this minimum may be a high and short-lived one, whose energy is no guide to how strongly the face binds it."]}, "run_times": ["a search for a fragment's poses with the learned potential PET-MAD (77 atoms): 715 s on 16 vCPUs (AMD EPYC).", "relaxations with a learned potential, and not DFT (77 atoms): 26 s on one shared H100.", "rev-vdW-DF2 relaxation of a slab, 5 runs (72 to 77 atoms): 31 to 215 s each on 16 vCPUs (AMD EPYC, Intel Xeon).", "rev-vdW-DF2 single point on a slab, with a search for lower electronic states, 3 runs (72 to 77 atoms): 14 to 344 s each on 16 vCPUs (AMD EPYC).", "r²SCAN+rVV10 single point on a slab, with a search for lower electronic states, 2 runs (72 to 77 atoms): 104 to 184 s each on 16 vCPUs (AMD EPYC, Intel Xeon).", "optB88-vdW single point on a slab, with a search for lower electronic states, 2 runs (72 to 77 atoms): 29 to 31 s each on 16 vCPUs (AMD EPYC).", "RPBE single point on a slab, with a search for lower electronic states, 2 runs (72 to 77 atoms): 30 to 40 s each on 16 vCPUs (AMD EPYC, Intel Xeon).", "rev-vdW-DF2 force constants of an adsorbate by finite differences in the DFT code (77 atoms): 480 s on 16 vCPUs (AMD EPYC)."]}